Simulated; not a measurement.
{"formula": "K3Na2LiTeO6", "space_group": "Cc", "property": "Seebeck coefficient against doping and temperature", "of": {"carriers": "holes"}, "method": {"name": "Boltzmann equation at a constant relaxation time, on r²SCAN's bands with spin–orbit coupling", "program": "The DFT code and BoltzTraP2 26.3.1", "known_error": "In our only tests with gaps over 1 eV in r²SCAN, on three oxides and TiCoSb, whose gaps reach 2.2 eV, it fell short of all 14 measured coefficients, typically by a third."}, "notes": ["BoltzTraP2 interpolated the bands from 115 k-points that symmetry leaves distinct, and misses further points near the edges by about 1 meV.", "Each mass is that of one parabolic band with as many holes and the same conductivity or Seebeck coefficient.", "The values without an axis are for grains of all orientations side by side. In so low a symmetry the axes are the conductivity's principal ones, which are found anew at each doping and temperature.", "While one sign of carrier conducts, the coefficient depends on how the relaxation time changes with energy, and not on its length. The second set of values has scattering in proportion to the density of states, which in doped crystals missed measurements by more, nearly always falling short, and sometimes had the wrong sign.", "Doping only moves the Fermi level in the static crystal's bands, which is crude at 10²¹ per cm³. Phonon drag and polarons are left out, and whether the crystal can be so doped or so heated isn't calculated.", "The remaining notes are on the crystal's structure and ground state.", "The gap in r²SCAN is typically 20 to 30% too narrow, by our tests."], "caution": "Some of these results are doubtful; see the notes after them.", "structure": {"cell": {"a": 9.238, "b": 11.909, "c": 6.761, "beta": 93.7}, "sites": [["K", "4a", 0, 0.0167, 0], ["K", "4a", 0.1476, 0.4598, 0.5343], ["K", "4a", 0.3294, 0.0485, 0.3464], ["Na", "4a", 0.0476, 0.2709, 0.8826], ["Na", "4a", 0.2443, 0.2854, 0.1854], ["Li", "4a", 0.1368, 0.2196, 0.5323], ["Te", "4a", 0.3892, 0.2426, 0.781], ["O", "4a", 0.0025, 0.3799, 0.1805], ["O", "4a", 0.0637, 0.1627, 0.2823], ["O", "4a", 0.2136, 0.1473, 0.7699], ["O", "4a", 0.2771, 0.3673, 0.878], ["O", "4a", 0.3323, 0.2874, 0.507], ["O", "4a", 0.4469, 0.1996, 0.0552]], "relaxed_in": "r²SCAN", "starting_structure": "a measured one from the Crystallography Open Database"}, "values": {"net_doping_per_cm3": [1e+18, 1e+19, 1e+20, 1e+21], "seebeck_coefficient_microvolt_per_K": {"300 K": [752, 553, 356, 164], "600 K": [819, 621, 422, 225], "900 K": [850, 652, 453, 254]}, "seebeck_coefficient_with_scattering_by_density_of_states_microvolt_per_K": {"300 K": [692, 494, 296, 108], "600 K": [788, 589, 391, 198], "900 K": [843, 644, 446, 252]}, "seebeck_coefficient_by_axis_microvolt_per_K": {"best conducting": {"300 K": [749, 551, 353, 158], "600 K": [812, 614, 415, 218], "900 K": [844, 646, 447, 249]}, "second": {"300 K": [741, 543, 346, 159], "600 K": [830, 632, 434, 239], "900 K": [865, 667, 469, 271]}, "third": {"300 K": [803, 604, 407, 214], "600 K": [829, 631, 432, 230], "900 K": [839, 641, 442, 240]}}, "conductivity_over_relaxation_time_1e18_per_ohm_m_s": {"300 K": [0.0028, 0.028, 0.27, 2.3], "600 K": [0.0015, 0.015, 0.15, 1.3], "900 K": [0.001, 0.01, 0.1, 0.96]}, "conductivity_over_relaxation_time_by_axis_1e18_per_ohm_m_s": {"best conducting": {"300 K": [0.0053, 0.053, 0.52, 4.4], "600 K": [0.0027, 0.027, 0.27, 2.4], "900 K": [0.0018, 0.018, 0.18, 1.7]}, "second": {"300 K": [0.0023, 0.023, 0.23, 1.8], "600 K": [0.0013, 0.013, 0.12, 1.1], "900 K": [0.00093, 0.0093, 0.093, 0.88]}, "third": {"300 K": [0.00071, 0.0071, 0.071, 0.7], "600 K": [0.00049, 0.0049, 0.049, 0.47], "900 K": [0.00034, 0.0034, 0.034, 0.32]}}, "fermi_level_below_the_valence_band_top_eV": {"300 K": [-0.17, -0.11, -0.05, 0.01], "600 K": [-0.41, -0.29, -0.17, -0.04], "900 K": [-0.66, -0.48, -0.3, -0.11]}, "conductivity_mass_in_electron_masses": {"300 K": [10, 10, 10, 12], "600 K": [19, 19, 19, 21], "900 K": [27, 27, 28, 29]}, "seebeck_mass_in_electron_masses": {"300 K": [7.4, 7.4, 7.4, 7.0], "600 K": [6.2, 6.2, 6.2, 6.0], "900 K": [5.3, 5.3, 5.2, 5.1]}, "highest_power_factor_over_relaxation_time_1e10_W_per_m_K2_s": {"300 K": 6.4, "600 K": 6.8, "900 K": 6.2}, "doping_at_that_power_factor_per_cm3": {"300 K": 8e+20, "600 K": 1e+21, "900 K": 1e+21}, "seebeck_coefficient_at_that_power_factor_microvolt_per_K": {"300 K": 186, "600 K": 225, "900 K": 254}, "gap_of_these_bands_eV": 3.11}, "ground_state": {"method": "r²SCAN", "program": "dft", "energy_above_hull_meV_per_atom": 0, "magnetic_order": "none"}, "notes_on_the_results": {"notes": ["The holes are so heavy that they may hop rather than move in bands, which the calculation assumes.", "The bands have a gap of 3.11 eV, against a gap of 3.11 eV without spin–orbit coupling.", "Within 0.3 eV of their top, the valence bands have maxima at the zone-boundary point k = (0, 1, 0) (one valley), at the zone-boundary point k = (0, 1, 0) (one valley, 0.05 eV lower), at the zone-boundary point k = (0.5, 0.5, −0.5) (one valley, 0.11 eV lower) and at the zone-boundary point k = (0, 1, 0.5) (one valley, 0.17 eV lower). Here k is in the reciprocal axes of the conventional cell. Valleys with a barrier of under 15 meV between them count as one.", "The highest power factor is sought among the dopings of 10¹⁷ to 10²¹ per cm³ that give the coefficient the carriers' own sign, and leave the Fermi level within 0.5 eV of the gap. At 600 and 900 K it is still rising at one of those limits."]}, "run_times": {"this_property": ["r²SCAN+SOC single point with band energies, 3 runs (26 atoms, 24 k-points): from 84 s (bands at 33 k-points) to 2.8 min (bands at 77 k-points) on 16 vCPUs (Intel Xeon), summing to 6.8 min.", "BoltzTraP2, band interpolation and Boltzmann transport (26 atoms, 38 bands, 115 irreducible k-points): 7 s on 4 vCPUs (AMD EPYC).", "BoltzTraP2, band interpolation and search for valleys (26 atoms, 38 bands, 115 irreducible k-points): 3 s on 4 vCPUs (AMD EPYC).", "Together these used 1.8 vCPU-hours."]}}